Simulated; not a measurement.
{"formula": "RaSi(PO4)2", "space_group": "C2/m", "property": "spin–orbit splittings at the band edges", "method": {"name": "r²SCAN with spin–orbit coupling", "program": "dft", "known_error": "In our tests on 11 semiconductors with no atom heavier than tellurium, r²SCAN's split-off energies were typically 5% under the measured ones (in Carrier and Wei, arXiv:cond-mat/0403409), while its gaps are usually too narrow, and its spin splittings have had only one test against measurement (Sakano et al., arXiv:1205.3005)."}, "notes": ["The bands, and so the gap, were made self-consistent with spin–orbit coupling, with no atom moved.", "The crystal has an inversion, which with time reversal keeps every level twofold, so no band's spins are split.", "Coordinates of k are in the reciprocal axes of the conventional cell.", "The remaining notes are on the crystal's structure and ground state.", "Nearly all the compounds of Ra from which the hull is built are copies of like elements' compounds, so a missing competing phase is likelier than usual.", "The gap in r²SCAN is typically 20 to 30% too narrow, by our tests."], "values": {"r²SCAN_gap_without_the_coupling_eV": 5.88, "r²SCAN_gap_with_the_coupling_eV": 5.88, "valence_top_at": "zone-boundary point k = (0, 0, 0.5)", "conduction_bottom_at": "Γ", "valence_spin_splitting_meV": 0, "valence_spin_splitting_coefficient_α_eV_Å": 0, "conduction_spin_splitting_meV": 0, "conduction_spin_splitting_coefficient_α_eV_Å": 0}, "structure": {"cell": {"a": 7.968, "b": 4.98, "c": 7.854, "beta": 94.72}, "sites": [["Ra", "2a", 0, 0, 0], ["Si", "2c", 0, 0, 0.5], ["P", "4i", 0.3652, 0, 0.6858], ["O", "4i", 0.2155, 0, 0.5535], ["O", "4i", 0.3222, 0, 0.8706], ["O", "8j", 0.0251, 0.2481, 0.3398]], "relaxed_in": "r²SCAN", "starting_structure": "a guess, made by putting other elements into another crystal's structure, with its cell estimated from like compounds, by learned potentials and a fit to DFT's volumes"}, "ground_state": {"method": "r²SCAN", "program": "dft", "energy_above_hull_meV_per_atom": 0, "magnetic_order": "none"}, "notes_on_the_results": {"notes": ["Without the coupling, neither edge is a threefold level that lies clear of the other bands, so no split-off energy is given."]}, "run_times": {"this_property": ["r²SCAN+SOC single point with band energies (12 atoms, 64 k-points, with a search for the band edges over many further k-points): 53 s on 16 vCPUs (AMD EPYC)."]}}